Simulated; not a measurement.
{"material": "amorphous SiO₂/largely crystalline HfO₂ with an oxide layer of 50% Be and 50% Ge", "family": "dipole layers between amorphous silica and largely crystalline hafnia", "design": {"dopant": "Be", "codopant": "Ge", "share": 50}, "added_cations_1e14_per_cm2": {"Be": 3.63, "Ge": 3.63}, "method": "Learned potentials made this structure. NEP89 quenched the two films, and PET-MAD relaxed them, and then, with every mass set to 25 u, melted the middle of the stack at 5000 K, held it at 3200 K for 4.5 ps, cooled it to 1400 K in 9 ps and then to 100 K, and relaxed it. r²SCAN at 500 eV (PAW, Γ point, dipole correction) then relaxed it for up to 12 steps, towards 0.12 eV/Å. Atoms tagged 0 stayed where the potentials put them, and those tagged 2 moved as one body. The undoped stacks' and crystalline oxides' values were calculated beforehand in the DFT code, with the same PAW files. A threshold shift is the vacuum step of a blank, which is the same stack with a layer of HfO₂, less this stack's.", "check_against_measurements": "This method missed its check: for six elements, differences between mean shifts were 0.32 V off, where 0.25 was allowed and predicting no change gives 0.44. That supports a large change's direction, and not its size. The other quantities are unchecked. No measured shift was compared for Be. No measured shift was compared for Ge.", "limits": "There is no silicon channel, gate metal or fixed charge, and the layer was put at the interface by hand. The potentials have no explicit long-range electrostatics. PET-MAD's energies favour large dipoles more than r²SCAN's do, so it probably exaggerates differences between layers. The slab's free faces can set its gap. The melt's height is fixed by an assumed volume for each oxide, which the added thickness mostly repeats.", "note": "This is one small glass. Its step scatters from glass to glass by 0.6 to 1.2 V, depending on the layer, so only the mean of many is a prediction. A state's shares are as the DFT code divides it among the atoms, and another division would give other shares.", "zero_of_the_shifts": "The blank only adds HfO₂ to HfO₂, which should shift nothing, yet its vacuum step lies 0.26 ± 0.05 V from that of the stack with no layer, for an unknown cause. So the zero of these shifts is unsure by about that much, and those from the blank were mostly more negative than the measured ones.", "threshold_shift_of_all_cells_V": {"mean": 0.158, "standard_error": 0.072, "cells": 126, "mean_from_the_stack_with_no_layer": 0.423}, "r2SCAN": {"vacuum_step_hafnia_less_silica_eV": -0.922, "slab_gap_eV": 4.416, "highest_filled_state_shares": {"O": 0.95, "Si": 0.0, "Hf": 0.05, "Be": 0.0, "Ge": 0.0}, "lowest_empty_state_shares": {"O": 0.57, "Si": 0.05, "Hf": 0.21, "Be": 0.02, "Ge": 0.15}, "threshold_shift_V": -0.717, "largest_force_left_eV_per_angstrom": 0.09, "dopants": {"Be": {"effective_coordination_number": 3.29, "oxygen_bond_angstrom": 1.574, "share_of_its_oxygens_on_Si": 0.18, "share_of_its_oxygens_on_Hf": 0.36}, "Ge": {"effective_coordination_number": 3.93, "oxygen_bond_angstrom": 1.756, "share_of_its_oxygens_on_Si": 0.0, "share_of_its_oxygens_on_Hf": 0.67}}, "Si_O_Si_bridges": 48, "oxygens_on_one_Si": 0, "O_O_bonds": 0}, "HSE06_on_that_structure": {"vacuum_step_hafnia_less_silica_eV": -0.979, "slab_gap_eV": 5.491}, "structure_from_the_learned_potentials": {"cell_angstrom": [10.5, 10.5, 28.0], "elements": "O O Si O Si O Si O O O O Si O Si O O Si O O O O O O Si O O O O Si O O O Si Si Si O O Si O O Si O Si O O Si Si O O Si O Si Si O Si Si O O O O O O O O O O O Si O O Si Si O O Hf Hf O O O Hf Hf O O O O Hf Hf O Hf O Hf Hf O O O O O O O Hf Hf O O O O O O O O O Hf Hf O O O Hf Hf O O Hf O Hf O O O O Hf O Hf Hf O Hf Hf O O O O O Hf O Hf O O O Be Ge Be O O Be O O Ge O O O Ge O O Ge O Be O O", "tags": "00001100111011010101000000110000100001011011001110101111010001100100101011122122111212212221211121221111211112211212122221222111222112221212122111111111111111111111", "positions_angstrom": [[2.664, 7.051, 7.271], [5.564, 3.476, 7.742], [6.219, 0.589, 6.772], [2.446, 10.055, 8.682], [4.232, 4.136, 11.659], [6.715, 10.157, 9.824], [6.163, 3.412, 6.241], [1.375, 8.033, 5.238], [8.192, 9.144, 11.546], [6.746, 6.55, 9.874], [10.459, 8.003, 11.779], [8.824, 4.387, 7.06], [4.884, 5.646, 11.66], [6.381, 1.979, 11.934], [7.292, 1.156, 7.884], [0.649, 5.467, 11.035], [5.41, 6.345, 5.748], [4.15, 7.094, 9.624], [6.736, 7.254, 5.439], [10.477, 9.792, 9.933], [0.376, 8.959, 7.489], [8.032, 5.595, 7.739], [9.531, 3.603, 8.3], [0.558, 3.048, 8.322], [3.46, 4.846, 8.32], [6.916, 9.828, 6.037], [5.276, 3.065, 12.542], [6.479, 2.161, 10.33], [0.179, 8.973, 5.891], [4.008, 6.889, 5.054], [3.392, 2.081, 8.342], [5.607, 4.732, 5.424], [1.127, 3.918, 11.194], [7.649, 8.38, 6.23], [3.836, 6.4, 8.198], [9.908, 4.815, 5.919], [5.872, 1.86, 5.775], [9.782, 9.441, 11.387], [5.21, 6.528, 7.347], [1.345, 7.665, 9.602], [9.386, 1.782, 11.661], [7.77, 8.082, 7.84], [5.372, 6.882, 10.682], [9.334, 6.841, 9.67], [9.162, 8.438, 5.592], [3.307, 0.58, 7.72], [7.958, 6.794, 8.814], [7.102, 6.675, 14.943], [10.442, 2.997, 11.9], [0.934, 4.253, 5.813], [2.69, 10.388, 14.781], [4.21, 3.451, 8.606], [7.379, 1.103, 9.477], [6.166, 0.385, 12.247], [1.09, 9.143, 8.917], [6.647, 9.573, 11.34], [0.987, 2.714, 5.192], [4.449, 3.541, 10.188], [1.383, 4.032, 7.343], [1.86, 5.415, 5.18], [4.829, 0.07, 7.468], [1.232, 3.142, 9.77], [8.853, 1.437, 10.145], [2.594, 0.757, 6.265], [7.766, 3.491, 6.26], [7.962, 2.314, 12.475], [0.278, 0.039, 5.384], [2.464, 6.873, 5.651], [5.651, 8.294, 11.478], [0.528, 1.597, 7.573], [0.208, 6.948, 10.539], [1.073, 1.298, 6.044], [4.66, 4.982, 17.04], [10.221, 5.192, 17.33], [8.711, 5.189, 18.801], [2.491, 8.672, 22.525], [1.021, 8.675, 21.132], [2.12, 5.256, 16.716], [8.992, 8.683, 20.925], [2.493, 1.67, 22.525], [8.635, 8.558, 18.792], [10.136, 10.477, 19.158], [7.678, 6.871, 18.901], [1.346, 10.423, 22.946], [10.108, 1.902, 17.237], [2.492, 5.168, 22.523], [10.409, 3.421, 21.41], [2.401, 3.457, 18.742], [7.746, 5.174, 22.509], [3.79, 6.921, 22.895], [5.155, 6.922, 21.42], [3.462, 1.591, 18.835], [3.789, 10.421, 22.9], [1.127, 2.624, 15.303], [7.586, 4.829, 17.038], [0.13, 0.04, 15.662], [8.992, 1.672, 20.927], [2.241, 1.373, 17.121], [1.024, 5.171, 21.127], [5.153, 10.422, 21.422], [3.674, 5.236, 18.846], [4.892, 1.644, 17.444], [4.897, 10.413, 19.346], [2.322, 6.82, 18.957], [3.738, 8.676, 20.939], [8.525, 9.215, 14.46], [10.187, 6.879, 19.298], [4.918, 3.519, 19.245], [10.096, 8.486, 17.363], [6.268, 8.673, 21.126], [5.156, 3.421, 21.419], [0.877, 3.493, 17.435], [10.182, 3.412, 19.232], [6.27, 1.67, 21.133], [7.591, 3.429, 19.053], [10.411, 6.922, 21.408], [3.515, 8.615, 18.853], [9.043, 6.926, 22.878], [6.599, 10.42, 22.944], [7.745, 8.674, 22.511], [8.996, 5.174, 20.924], [3.837, 8.931, 15.446], [1.345, 3.422, 22.946], [9.041, 10.425, 22.888], [3.742, 1.669, 20.939], [2.366, 10.341, 19.047], [0.832, 10.221, 17.509], [7.614, 10.379, 19.119], [7.747, 1.671, 22.515], [10.407, 10.425, 21.412], [3.79, 3.418, 22.895], [6.185, 0.003, 17.734], [8.777, 1.711, 18.804], [6.27, 5.174, 21.125], [6.6, 3.426, 22.94], [1.348, 6.92, 22.941], [4.778, 6.927, 19.296], [9.04, 3.424, 22.881], [0.856, 6.904, 17.623], [3.742, 5.168, 20.939], [6.166, 3.33, 17.526], [1.024, 1.673, 21.13], [6.601, 6.924, 22.939], [7.363, 1.64, 17.265], [8.503, 2.77, 14.059], [7.246, 8.422, 15.268], [4.856, 3.357, 14.459], [9.073, 1.54, 14.665], [7.374, 8.94, 16.995], [9.314, 10.465, 14.8], [4.107, 2.113, 14.894], [3.949, 4.594, 14.219], [3.572, 5.43, 15.652], [8.655, 4.25, 14.338], [4.652, 9.13, 17.238], [5.686, 9.071, 14.773], [7.438, 4.993, 15.29], [9.984, 0.361, 12.212], [6.195, 3.668, 15.292], [2.57, 1.553, 15.324], [2.136, 8.596, 17.118], [10.321, 1.626, 15.609], [2.607, 3.95, 11.904], [3.405, 7.072, 15.143]]}, "structure_after_r2SCAN": {"cell_angstrom": [10.5, 10.5, 28.0], "elements": "O O Si O Si O Si O O O O Si O Si O O Si O O O O O O Si O O O O Si O O O Si Si Si O O Si O O Si O Si O O Si Si O O Si O Si Si O Si Si O O O O O O O O O O O Si O O Si Si O O Hf Hf O O O Hf Hf O O O O Hf Hf O Hf O Hf Hf O O O O O O O Hf Hf O O O O O O O O O Hf Hf O O O Hf Hf O O Hf O Hf O O O O Hf O Hf Hf O Hf Hf O O O O O Hf O Hf O O O Be Ge Be O O Be O O Ge O O O Ge O O Ge O Be O O", "tags": "00001100111011010101000000110000100001011011001110101111010001100100101011122122111212212221211121221111211112211212122221222111222112221212122111111111111111111111", "positions_angstrom": [[2.664, 7.051, 7.271], [5.564, 3.476, 7.742], [6.219, 0.589, 6.772], [2.446, 10.055, 8.682], [4.255, 4.167, 11.748], [6.773, 10.113, 9.783], [6.163, 3.412, 6.241], [1.375, 8.033, 5.238], [8.221, 9.053, 11.485], [6.767, 6.571, 9.856], [10.507, 7.929, 11.767], [8.824, 4.387, 7.06], [4.932, 5.667, 11.61], [6.475, 1.947, 11.852], [7.292, 1.156, 7.884], [0.655, 5.411, 10.986], [5.41, 6.345, 5.748], [4.159, 7.122, 9.601], [6.736, 7.254, 5.439], [10.506, 9.736, 9.937], [0.376, 8.959, 7.489], [8.032, 5.595, 7.739], [9.531, 3.603, 8.3], [0.558, 3.048, 8.322], [3.46, 4.846, 8.32], [6.916, 9.828, 6.037], [5.403, 3.019, 12.457], [6.534, 2.142, 10.257], [0.179, 8.973, 5.891], [4.008, 6.889, 5.054], [3.392, 2.081, 8.342], [5.607, 4.732, 5.424], [1.158, 3.874, 11.182], [7.649, 8.38, 6.23], [3.836, 6.4, 8.198], [9.908, 4.815, 5.919], [5.872, 1.86, 5.775], [9.809, 9.354, 11.38], [5.21, 6.528, 7.347], [1.371, 7.626, 9.569], [9.453, 1.706, 11.641], [7.77, 8.082, 7.84], [5.386, 6.893, 10.65], [9.362, 6.827, 9.64], [9.162, 8.438, 5.592], [3.307, 0.58, 7.72], [7.975, 6.796, 8.807], [7.377, 6.674, 14.644], [10.512, 2.907, 11.88], [0.934, 4.253, 5.813], [3.015, 10.366, 14.468], [4.21, 3.451, 8.606], [7.439, 1.058, 9.457], [6.252, 0.366, 12.186], [1.112, 9.113, 8.909], [6.689, 9.538, 11.301], [0.987, 2.714, 5.192], [4.43, 3.57, 10.214], [1.383, 4.032, 7.343], [1.86, 5.415, 5.18], [4.829, 0.07, 7.468], [1.25, 3.112, 9.752], [8.917, 1.366, 10.124], [2.594, 0.757, 6.265], [7.766, 3.491, 6.26], [8.037, 2.282, 12.4], [0.278, 0.039, 5.384], [2.464, 6.873, 5.651], [5.654, 8.302, 11.448], [0.528, 1.597, 7.573], [0.238, 6.898, 10.506], [1.073, 1.298, 6.044], [4.832, 4.888, 16.651], [10.455, 5.118, 17.046], [8.989, 5.12, 18.525], [2.81, 8.593, 22.227], [1.34, 8.596, 20.833], [2.248, 5.186, 16.178], [9.311, 8.604, 20.626], [2.812, 1.591, 22.226], [8.948, 8.491, 18.507], [10.442, 10.398, 18.842], [7.987, 6.816, 18.668], [1.665, 10.344, 22.647], [10.359, 1.872, 16.939], [2.811, 5.089, 22.224], [10.728, 3.342, 21.111], [2.722, 3.416, 18.368], [8.065, 5.094, 22.211], [4.109, 6.842, 22.597], [5.474, 6.843, 21.121], [3.731, 1.501, 18.543], [4.108, 10.342, 22.602], [1.386, 2.571, 15.02], [7.79, 4.835, 16.782], [0.421, 0.021, 15.349], [9.311, 1.593, 20.629], [2.502, 1.277, 16.842], [1.343, 5.092, 20.828], [5.472, 10.343, 21.124], [4.029, 5.159, 18.556], [5.173, 1.552, 17.196], [5.184, 10.309, 19.055], [2.64, 6.691, 18.544], [4.057, 8.597, 20.641], [8.81, 9.201, 14.204], [10.515, 6.818, 18.987], [5.251, 3.477, 18.934], [10.388, 8.407, 17.037], [6.587, 8.594, 20.828], [5.475, 3.342, 21.12], [1.151, 3.447, 17.117], [10.495, 3.337, 18.949], [6.589, 1.591, 20.834], [7.892, 3.347, 18.738], [10.73, 6.844, 21.11], [3.815, 8.518, 18.547], [9.362, 6.846, 22.579], [6.918, 10.341, 22.646], [8.064, 8.595, 22.212], [9.315, 5.095, 20.626], [4.102, 8.869, 15.155], [1.664, 3.343, 22.648], [9.36, 10.346, 22.589], [4.061, 1.59, 20.64], [2.653, 10.232, 18.746], [1.123, 10.124, 17.193], [7.911, 10.309, 18.838], [8.066, 1.592, 22.217], [10.726, 10.346, 21.114], [4.109, 3.339, 22.596], [6.474, -0.083, 17.462], [9.07, 1.64, 18.51], [6.589, 5.094, 20.826], [6.92, 3.347, 22.642], [1.667, 6.841, 22.642], [5.091, 6.854, 18.992], [9.359, 3.345, 22.582], [1.123, 6.813, 17.264], [4.061, 5.089, 20.64], [6.459, 3.234, 17.209], [1.343, 1.594, 20.832], [6.92, 6.845, 22.64], [7.638, 1.558, 16.972], [8.677, 2.786, 13.924], [7.523, 8.407, 14.996], [5.155, 3.299, 14.16], [9.309, 1.544, 14.44], [7.669, 8.862, 16.726], [9.598, 10.467, 14.493], [4.352, 2.174, 14.786], [4.219, 4.532, 13.798], [3.768, 5.36, 15.258], [8.959, 4.264, 14.129], [4.937, 9.045, 16.942], [5.971, 9.078, 14.517], [7.708, 5.006, 15.033], [10.03, 0.273, 12.199], [6.511, 3.627, 14.972], [2.827, 1.507, 15.057], [2.433, 8.519, 16.773], [10.586, 1.597, 15.344], [2.608, 3.925, 11.903], [3.744, 7.011, 14.763]]}, "run_times": ["melt and quench of 2 cells with the learned potential PET-MAD, 64 runs (164 atoms): 3,076 to 6,267 s each on 4 vCPUs (AMD EPYC).", "r²SCAN relaxation, 128 runs (164 atoms): 103 to 547 s each on 16 vCPUs (AMD EPYC, Intel Xeon).", "HSE06 single point, 4 runs (164 atoms): 415 to 1,285 s each on 16 vCPUs (AMD EPYC, Intel Xeon)."]}